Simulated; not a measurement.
{"formula": "ZnIn2TeSe3", "space_group": "P1", "property": "point defect", "of": {"defect": "F on Se's site", "site": ["Se", "1a", 0.6464, 0.6243, 0.7455]}, "method": {"name": "HSE06 supercell at one k-point, with the atoms held where r²SCAN+rVV10 left them after a search in PBEsol, and corrected for its size", "program": "VASP 6.6.1, with our DFT code for the band gap and the permittivities, and pydefect 0.10.1 for the correction"}, "notes": ["Charges from +1 to −3 were calculated, in a supercell of 49 atoms whose images lie 11.0 Å apart. There, at one mean-value k-point, away from Γ, VASP relaxed 21 defect structures with PBEsol, and then, with r²SCAN+rVV10, the best at each charge that the defect held. A relaxation stops, often at its first step in the second functional, once it is predicted to gain under 4 meV more in the first or 8 meV in the second, and that gain is counted. One that runs out of steps may have up to 50 meV left. The size correction (after Kumagai and Oba) uses a static permittivity of 10.3 to 11.1 by axis. Of three sites it is on the one that is lowest at a charge of +1, by 0.01 and 0.02 eV in PBEsol. Its other charges were started only there, and on another site its levels may differ.", "Only the nearest neighbours are listed, so longer bonds may be left out.", "The remaining notes are on the crystal's structure and ground state.", "The gap in r²SCAN+rVV10 is typically 20 to 30% too narrow, by our tests."], "caution": "Some of these results are doubtful; see the notes after them.", "structure": {"cell": {"a": 5.817, "b": 5.836, "c": 7.105, "alpha": 113.3, "beta": 113.18, "gamma": 90.82}, "sites": [["Zn", "1a", 0, 0, 0], ["In", "1a", 0.2588, 0.7745, 0.5139], ["In", "1a", 0.4881, 0.5154, 0.0026], ["Te", "1a", 0.8619, 0.3536, 0.2822], ["Se", "1a", 0.0892, 0.1414, 0.7466], ["Se", "1a", 0.385, 0.9214, 0.26], ["Se", "1a", 0.6464, 0.6243, 0.7455]], "relaxed_in": "r²SCAN+rVV10", "starting_structure": "a calculated one from the Open Quantum Materials Database"}, "values": {"host_band_gap_eV": 1.66, "stable_charges": null, "transition_levels": [{"charges": "+1/-1", "above_valence_band_eV": null, "below_conduction_band_eV": null}]}, "ground_state": {"method": "r²SCAN+rVV10", "program": "our DFT code", "energy_above_hull_meV_per_atom": 9, "magnetic_order": "none"}, "notes_on_the_results": {"notes": ["VASP then ran HSE06 on four of the defect's structures and on the perfect cell, with the atoms held. Those are the states that were stable in r²SCAN or might become so, and the hybrid hasn't tested any other charge. The valence-band top is the perfect cell's highest level, moved by r²SCAN's step from its k-point to the true top, and the gap of 1.7 eV is HSE06's by our DFT code. These values leave out spin–orbit coupling, which narrows the ground state's gap by 0.10 eV.", "As the Fermi level rises through the gap, the defect's charge seems to go from +1 to −1. (+1/−1) isn't settled: at a charge of 0, the study in r²SCAN, with self-interaction taken out, traps its electron, and the hybrid binds it less than that study does, and by under 0.6 eV if at all, on a structure from that study. Whatever that state's energy, the charges +1 and −1 cross 1.22 eV above the valence-band top and 0.44 eV below the conduction-band bottom, so the donor level is at least that deep. The charge of −1 may not be stable at all, since the state at a charge of 0 may lie lower.", "Counting from the valence-band top, the study from r²SCAN+rVV10's energies, in the same gap, has (+1/−1) at 1.02 eV.", "At a charge of +1, it has 2 In at 2.18 Å, where Se had 1 Zn at 2.47 Å and 2 In at 2.61 Å (of which 1 Zn is now 3.67 Å away), and lies 1.0 Å off the site. At a charge of −1, it has 1 Zn at 1.96 Å and 1 In at 2.23 Å, where Se had 1 Zn at 2.47 Å and 2 In at 2.61 Å (of which 1 In is now 3.06 Å away), and lies 1.1 Å off the site.", "These further numbers aren't settled. A state at a charge of 0 isn't counted, since a carrier is bound less than in r²SCAN with its self-interaction taken out. If it is counted, then by HSE06's own states, at +1, 0 and −1, the metastable (+1/0) lies 0.15 eV below the conduction-band bottom."], "on_the_method": {"known_error": "Twenty donors' levels were 0.13 eV from measured ones on average, but the eight deeper than 0.1 eV were 0.3 off and the worst 1.2."}}, "run_times": {"this_property": ["Our DFT code, r²SCAN single point (7 atoms, 4×4×4 k-mesh): 17 s on 4 vCPUs (AMD EPYC).", "Our DFT code, r²SCAN single point (7 atoms, 240 k-points): 18 s on 16 vCPUs (AMD EPYC).", "Our DFT code, r²SCAN single point with band energies (7 atoms, 4×4×4 k-mesh, bands at 196 k-points): 18 s on 16 vCPUs (AMD EPYC).", "Our DFT code, r²SCAN single point with band energies (7 atoms, 4×4×4 k-mesh, bands at 7 k-points): 17 s on 4 vCPUs (AMD EPYC).", "Our DFT code, HSE06 single point with band energies (7 atoms, 100 k-points, bands at 2 k-points): 4.0 min on 16 vCPUs (AMD EPYC).", "Our DFT code, r²SCAN single point with band energies (7 atoms, 100 k-points, bands at 4 k-points): 18 s on 4 vCPUs (AMD EPYC).", "Our DFT code, r²SCAN DFPT Γ-point phonons, permittivity and Born charges with their ground state (7 atoms, 150 k-points, 648-point k-mesh for the density and further k-points of its own for the field's response): 4.7 min on 16 vCPUs (AMD EPYC).", "pydefect, finite-size charge corrections, 30 runs: 2 to 3 s each on 4 vCPUs, summing to 65 s.", "Its runs, timed or not, include those on the perfect crystal, and the semilocal search for the defect's structures."]}}